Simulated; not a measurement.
{"formula": "Hf6RuGa2", "space_group": "P-62m", "property": "Bader charges", "method": {"name": "r²SCAN, with Bader's analysis of the density", "program": "our DFT code", "known_error": "In our tests on over 100 crystals, our DFT code's and VASP's mean charges of an element differed by 0.01 e in the median, and by about 0.3 e at most, in perchlorates, where our DFT code's match a calculation with all the electrons."}, "notes": ["Sites are numbered by element in the order of the structure's list, and are given only where an element's atoms differ by 0.05 e or more.", "A Bader charge is not an oxidation state: in a salt it's usually smaller, and in an alloy it also counts how the atoms share the space.", "Our own script averages the atoms' charges, and gives any maximum of the density on a bond between two like atoms of a non-metal or metalloid to those atoms.", "Electrons between the atoms, as in an electride, count as an atom's unless the density has a maximum there.", "The values leave out spin–orbit coupling."], "structure": {"cell": {"a": 7.832, "c": 3.315}, "sites": [["Hf", "3f", 0.3994, 0, 0], ["Hf", "3g", 0.7387, 0, 0.5], ["Ru", "1a", 0, 0, 0], ["Ga", "2d", "1/3", "2/3", 0.5]], "relaxed_in": "r²SCAN", "starting_structure": "a calculated one from the Alexandria database"}, "values": {"mean_charges_e": {"Hf": 0.93, "Ru": -2.37, "Ga": -1.6}, "charges_of_unlike_sites_e": {"Hf1": 0.9, "Hf2": 0.96}, "mean_basin_volumes_Å3": {"Hf": 17.6, "Ru": 24.3, "Ga": 23.2}}, "ground_state": {"method": "r²SCAN", "program": "our DFT code", "energy_above_hull_meV_per_atom": 69, "magnetic_order": "none"}, "run_times": {"this_property": ["Our DFT code, r²SCAN single point with Bader charges (9 atoms, 735 k-points): 78 s on 4 vCPUs (Intel Xeon)."]}}